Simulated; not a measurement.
{"formula": "Nb6Ni16Ge7", "space_group": "Fm-3m", "property": "optical response and colour of a metal", "method": {"name": "r²SCAN", "program": "dft", "known_error": "In our tests on 21 metals, its reflectance near 633 nm missed the measured one by 4 percentage points in the median, but by 19 to 28 in copper, TiN and AuAl₂, and in an earlier test by 38 in VN."}, "notes": ["The spectrum is that of independent particles, without local fields or spin–orbit coupling. The free electrons' damping isn't calculated, but taken as 0.1 eV. The transitions between bands are smeared by 0.1 eV, and their lifetimes, which would smooth peaks and dips, are left out.", "A reflectance is a flat surface's at normal incidence, and the colour is that of its mirror reflection in daylight. They and ε are means over polarisations. The film is free-standing and has that mean ε, and the sunlight is AM1.5G. The sphere is far smaller than the wavelength, and a value for a range is a mean over photon energy.", "The lowest plasmon is taken as the first energy at which ε₁ rises through zero with an ε₂ under 2, or under 5 if that zero is sharp. The strongest peak of energy loss can lie far higher. Over 8 eV ε₁ often grazes zero, so the plasmon can be many eV wide, and another zero could have counted. Its energy hasn't been tested against measurement."], "values": {"unscreened_plasma_energy_of_free_electrons_eV": 1.8, "lowest_plasmon_eV": 19.61, "interband_onset_eV": null, "reflectance_percent": {"450 nm": 51, "550 nm": 55, "633 nm": 58, "650 nm": 59}, "permittivity_at_633_nm": {"ε1": -0.8, "ε2": 25}, "interband_ε2": {"0.5 eV": 108, "0.75 eV": 57, "1 eV": 29, "1.25 eV": 27, "1.5 eV": 31, "2 eV": 24, "3 eV": 16, "5 eV": 8.6}, "plasmonic_quality_−ε1/ε2_at_633_nm": 0.03, "colour_CIELAB": {"L*": 80, "a*": 0, "b*": 3, "C*": 3}, "sunlight_absorbed_by_an_opaque_piece_percent": 41, "daylight_through_a_10_nm_film_percent": 19, "absorption_of_a_small_sphere_in_water_um2_per_um3": {"400 to 700 nm": 13, "700 to 1350 nm": 4.3}, "mean_interband_ε2_from_800_to_2500_nm": 45}, "structure": {"cell": {"a": 11.356}, "sites": [["Nb", "24e", 0.2967, 0, 0], ["Ni", "32f", 0.1172, 0.1172, 0.1172], ["Ni", "32f", 0.3324, 0.3324, 0.3324], ["Ge", "4a", 0, 0, 0], ["Ge", "24d", 0, 0.25, 0.25]], "relaxed_in": "r²SCAN", "starting_structure": "a calculated one from the Materials Project"}, "ground_state": {"method": "r²SCAN", "program": "dft", "energy_above_hull_meV_per_atom": 3, "magnetic_order": "none"}, "notes_on_the_results": {"notes": ["The mean ε₁ first rises through zero at 1.05 eV, but with an ε₂ of 28 that is too damped to count as a plasmon. The lowest zero that is sharp, or has little loss, is the plasmon at 19.61 eV.", "The mean ε₂ of the transitions between bands is already over 1 at 0.3 eV, the lowest energy that is looked at, so no onset is given. A clear window, in which it stays under 1 just above the plasmon, is looked for only where the plasmon lies under 5 eV.", "The absorption of a small sphere of it in water has no strong, clear peak between 0.5 and 5 eV, but rises to 57 μm² per μm³ by 5 eV. The sphere's plasmon needs ε₁ near −3.5 and a small ε₂."]}, "run_times": {"this_property": ["r²SCAN single point with independent-particle optics (29 atoms, 6×6×6 k-mesh, 461 bands, k·p interpolation between the k-points): 3.5 min on 4 vCPUs (AMD EPYC)."]}}